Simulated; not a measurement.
{"formula": "Ba3Y2WO9", "space_group": "P-3m1", "property": "band gap under pressure", "method": {"name": "r²SCAN, from cells of slightly less and more volume with the shape and atoms relaxed, at 0 K", "program": "dft", "known_error": "In our tests of r²SCAN on nine mostly stiff crystals without moments, the gap's dE/d ln V was on average 1.0 eV from the measured one and its dE/dP 7 meV per GPa, though a soft crystal's error per GPa can be many times that."}, "notes": ["The slopes leave out spin–orbit coupling, which can change them.", "The remaining notes are on the crystal's structure and ground state.", "The gap in r²SCAN is typically 20 to 30% too narrow, by our tests."], "caution": "Some of these results are doubtful; see the notes after them.", "values": {"gap_slope_with_pressure_meV_per_GPa": -2.3, "gap_slope_with_log_volume_eV": 0.3, "least_direct_gap_slope_with_log_volume_eV": 0.42, "hydrostatic_bulk_modulus_GPa": 132}, "structure": {"cell": {"a": 6.041, "c": 7.373}, "sites": [["Ba", "1a", 0, 0, 0], ["Ba", "2d", "1/3", "2/3", 0.3137], ["Y", "2d", "1/3", "2/3", 0.8285], ["W", "1b", 0, 0, 0.5], ["O", "3e", 0.5, 0, 0], ["O", "6i", 0.1511, 0.8489, 0.6496]], "relaxed_in": "r²SCAN", "starting_structure": "a guess, made by putting other elements into another crystal's structure, and relaxing or resizing it with learned potentials"}, "ground_state": {"method": "r²SCAN", "program": "dft", "energy_above_hull_meV_per_atom": 0, "band_gap_eV": 2.94, "band_gap_with_spin_orbit_eV": 2.87, "magnetic_order": "none"}, "notes_on_the_results": {"notes": ["With 2% less and more volume (steps of 0.02 in ln V), and the shape and atoms relaxed, the pressure changes by +2.77 and −2.51 GPa, which is a bulk modulus of 132 GPa. Each 1% of volume changes a by 0.34% and c by 0.33%.", "The r²SCAN gap changes by −4 meV when squeezed and by +8 meV when stretched, so dE/d ln V is 0.30 eV and dE/dP is −2.3 meV per GPa. The two sides differ, so that slope is rough.", "The least direct gap changes by −6 meV when squeezed and by +11 meV when stretched, so its dE/d ln V is 0.42 eV and its dE/dP is −3.2 meV per GPa. The two sides differ, so that slope is rough.", "A slope of under 1 eV in the volume is within the method's error, so even its sign is unsure."]}, "run_times": {"this_property": ["r²SCAN relaxation in a fixed cell, 5 runs (15 atoms, 144 k-points): from 6 s (3 steps) to 13 s (5 steps) on 16 vCPUs (AMD EPYC), summing to 49 s.", "r²SCAN single point with band energies, 3 runs (15 atoms, bands at 35 k-points): from 15 s (36 k-points) to 22 s (4×4×4 k-mesh) on 4 vCPUs (AMD EPYC), summing to 57 s.", "Together these used 17 vCPU-minutes."]}}